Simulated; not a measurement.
{"formula": "Ce6US12", "space_group": "R-3", "property": "magnetic ground state among collinear orders", "method": {"name": "r²SCAN+rVV10", "program": "dft", "known_error": "On compounds of Ce, Yb and the actinides in our tests, it told rightly whether a magnet has a net moment or is an antiferromagnet in 29 of 41, and gave moments to 30 of 43 that have no magnetic order. Its competing phases and elements may have used any of our builds. Put on one zero, their energies agreed within 0.13 meV per atom in nine of ten, but about one magnetic run in fifty ended in another state."}, "notes": ["The moments are spins alone, and a site's is that within a sphere whose radius is about 0.4 of its atom's shortest bond.", "A label such as S1 counts that element's sites, in the structure's order.", "The values with spin–orbit coupling rest on a further run, with no atom moved and the spins started along c. All the others leave it out. A small change in Ce's spin doesn't show that the coupling matters little.", "The polarisation is averaged over about 0.1 eV.", "r²SCAN leaves the 4f electron of trivalent Ce at the Fermi level, which can make an insulator a metal. A partly filled 4f shell has several states in r²SCAN, and a calculation can end in one that is up to 0.1 eV per atom above the lowest.", "A partly filled 5f shell has several states in r²SCAN, and a calculation can end in one that is up to 0.1 eV per atom above the lowest, with another gap and another ranking of the magnetic orders.", "The moments on uranium are the spins alone, without the orbital moment, which opposes the spin and is usually as large or larger. The real moments on uranium, and their order, may be quite different, or they may vanish.", "r²SCAN+rVV10 can give a metal moments that are too large, or that the real one lacks, and can choose the wrong order.", "The moment on Ce is the spin alone, without the orbital moment, which opposes the spin and is usually larger."], "caution": "Some of these results are doubtful; see the notes after them.", "structure": {"cell": {"a": 12.23, "c": 11.515}, "sites": [["Ce", "18f", 0.0478, 0.2663, 0.6423], ["U", "3a", 0, 0, 0], ["S", "18f", 0.0337, 0.2195, 0.3966], ["S", "18f", 0.0494, 0.2038, 0.885]], "relaxed_in": "r²SCAN+rVV10", "starting_structure": "a calculated one from the Alexandria database"}, "values": {"magnetic_order": "ferromagnetic", "kind_of_order_is_decided_in_this_method": false, "net_moment_μB_per_formula_unit": 6.0, "magnetisation_T": 0.14, "site_moments_μB": {"Ce": 0.83, "U": 1.29, "S1": -0.04, "S2": -0.06}, "spin_polarisation_at_fermi_level_percent": 100, "whole_band_gap_of_the_insulating_spin_eV": 2.42, "with_spin_orbit": {"sizes_of_spin_moments_μB": {"Ce": 0.81, "U": 1.17}, "net_spin_moment_μB_per_formula_unit": 5.85}, "without_it_on_the_same_k_points": {"sizes_of_spin_moments_μB": {"Ce": 0.82, "U": 1.29}, "net_spin_moment_μB_per_formula_unit": 6.0}, "list_of_orders": [{"order": "parallel spins", "energy_meV_per_magnetic_atom": 0}, {"order": "spins opposed in all of the Ce–Ce pairs at 4.38 Å, none at 4.40 Å and all at 4.45 Å", "energy_meV_per_magnetic_atom": 0.1}, {"order": "spins opposed in 1/3 of the Ce–Ce pairs at 4.38 Å, 1/3 at 4.40 Å and 1/3 at 4.45 Å", "energy_meV_per_magnetic_atom": 2.0}, {"order": "spins opposed in 2/3 of the Ce–Ce pairs at 4.38 Å, 1/3 at 4.40 Å and 1/3 at 4.45 Å", "energy_meV_per_magnetic_atom": 3.5}, {"order": "Ce opposed to U", "energy_meV_per_magnetic_atom": 7.0}]}, "ground_state": {"method": "r²SCAN+rVV10", "program": "dft", "energy_above_hull_meV_per_atom": 34}, "notes_on_the_results": {"notes": ["By their coarse meshes of k-points, the list's energies can be several meV off.", "The magnetic order is undecided, since the lowest states are too close to rank with confidence. One of them has opposed spins and no net moment, and the values are for another.", "This is the lowest state found from 23 collinear starts. The list's distances and energies, per Ce or U atom, are from rougher runs with fewer k-points, on the structure relaxed from parallel spins. With the full k-points, and relaxed only where that promised a gain, the best other state lies 0.1 meV per Ce or U atom higher. The list leaves out further states, from +3.6 up.", "The ground state's Fermi level lies less than 0.1 eV below a gap of about 0.4 eV, with 1 hole between them for every 19 atoms. It is a half-metal, with its gap in the minority spin. r²SCAN puts the filled 5f levels of uranium too high and the empty ones too low, which can close a gap, and then makes its magnetic order and spin polarisation unreliable."]}}